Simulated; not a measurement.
{"formula": "Ti5Mn4", "space_group": "P-3m1", "property": "electric field gradients and quadrupole couplings", "method": {"name": "r²SCAN", "program": "dft", "known_error": "In our tests on 74 crystals, none a known magnet or with a U, 83 quadrupole couplings lay typically 10% from the measured ones, but small ones can be far off, and in four salts with nearly degenerate d orbitals Fe's Mössbauer splittings were mostly 1.6 to 3 times too large."}, "notes": ["The gradients are for atoms at rest. Vzz is the tensor's principal value of largest size. A coupling is the size of eQVzz/h, for the isotope's tabulated quadrupole moment Q (Stone, IAEA, INDC(NDS)-0833, 2021). A site's number counts its element's sites in the structure's order.", "The gradients are those of the magnetic state, whose order, uneven filling of the orbitals or slight distortion can give a site a gradient or an asymmetry that the structure's symmetry forbids. Where it makes a site's atoms differ, the largest is given. An NQR line leaves out the hyperfine field of that order, which would split it.", "The remaining notes are on the crystal's structure and ground state.", "r²SCAN can give a metal moments that are too large, or that the real one lacks, and can choose the wrong order.", "r²SCAN's large moments on Mn made several metals' volumes over 5% too large in our tests."], "caution": "Some of these results are doubtful; see the notes after them.", "structure": {"cell": {"a": 4.372, "c": 8.039}, "sites": [["Ti", "1a", 0, 0, 0], ["Ti", "2d", "1/3", "2/3", 0.1986], ["Ti", "2d", "1/3", "2/3", 0.5639], ["Mn", "2c", 0, 0, 0.3286], ["Mn", "2d", "1/3", "2/3", 0.8825]], "relaxed_in": "r²SCAN", "starting_structure": "a guess, made by putting other elements into another crystal's structure, and relaxing or resizing it with learned potentials"}, "values": {"sites": {"Ti1": {"Vzz_1e21_V_per_m2": 1.79, "asymmetry": 0.0, "isotope": "49Ti", "quadrupole_coupling_size_MHz": 10.7, "highest_NQR_line_MHz": 2.29}, "Ti2": {"Vzz_1e21_V_per_m2": 2.21, "asymmetry": 0.0, "isotope": "49Ti", "quadrupole_coupling_size_MHz": 13.2, "highest_NQR_line_MHz": 2.83}, "Ti3": {"Vzz_1e21_V_per_m2": -0.61, "asymmetry": 0.0, "isotope": "49Ti", "quadrupole_coupling_size_MHz": 3.64, "highest_NQR_line_MHz": 0.779}, "Mn1": {"Vzz_1e21_V_per_m2": -0.3, "asymmetry": 0.0, "Vzz_axis": "along c (along its bonds to Mn and Ti)", "isotope": "55Mn", "quadrupole_coupling_size_MHz": 2.39, "highest_NQR_line_MHz": 0.718}, "Mn2": {"Vzz_1e21_V_per_m2": 0.75, "asymmetry": 0.0, "Vzz_axis": "along c (towards a neighbouring Ti)", "isotope": "55Mn", "quadrupole_coupling_size_MHz": 5.95, "highest_NQR_line_MHz": 1.78}}}, "ground_state": {"method": "r²SCAN", "program": "dft", "energy_above_hull_meV_per_atom": 10, "magnetic_order": "ferrimagnetic", "kind_of_order_is_decided_in_this_method": false}, "notes_on_the_results": {"notes": ["By Löwdin's projections, Mn1's d orbitals hold 5.71 electrons, and dxy + dx²−y² − (dxz + dyz)/2 − dz² is +0.04, with z along the axis of Vzz; Mn2's d orbitals hold 5.97 electrons, and dxy + dx²−y² − (dxz + dyz)/2 − dz² is −0.03, with z along the axis of Vzz. These counts move charge from anions to cations, so they compare only between sites with like neighbours, and to about 0.03 electron. A positive imbalance makes Vzz more positive, but uneven p orbitals, which aren't counted, often outweigh it.", "At Ti1, Ti2 and Ti3, a coarser mesh of k-points may change the gradient by up to a quarter, or by 0.04 × 10²¹ V/m² where it is small.", "The remaining notes are on the crystal's structure and ground state.", "The magnetic order is undecided, since the lowest states are too close to rank with confidence."]}, "run_times": {"this_property": ["r²SCAN single point with electric field gradients, 2 runs (9 atoms, spin-polarised): 54 s (1,800 k-points) and 95 s (3,630 k-points) on 16 vCPUs (AMD EPYC).", "r²SCAN single point (9 atoms, 726 k-points, spin-polarised): 29 s on 16 vCPUs (AMD EPYC).", "Together these used 47 vCPU-minutes."]}}